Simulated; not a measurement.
{"series": "Guests making the same hops into vacancies of amorphous WSi₂, in which only the guest changes", "guest": "Ag", "host": "amorphous WSi₂", "what": "One Ag atom on a site of W, hopping into a vacancy of that site's element beside it. A real glass needn't diffuse by vacancies, which can close up, above all when it's warm.", "method": "Plane-wave PAW DFT in our DFT code, in neutral cells at the host's own lattice, with a Gaussian smearing of 0.1 eV and no vibrational terms. r²SCAN relaxed the atoms to about 0.025 eV/Å, and ran climbing-image elastic bands to 0.06, at the one k-point (¼, ¼, ¼) and without the program's default test that a top has only one unstable direction. Its energies are single points with a search for lower electronic states, on a shifted 2×2×2 mesh, with a smooth cutoff centred on 510 eV, and are extrapolated to no smearing. PBEsol and RPBE have the same structures, scaled to the host's volume in that functional, with no relaxation or search of their own, so a very low barrier can come out negative. They start from r²SCAN's state, or for a foreign guest from V to Ni afresh, with a moment on it.", "search": "The learned potential PET-MAD-S 1.6 tried 24 random vacancies, each with up to three of its nearest like atoms. 23 stayed open at both ends of a hop with a barrier, and each took its easiest such hop. r²SCAN ran 12 of them for the host's own atom, and these are among those that it confirmed. So they aren't a fair sample of all its sites, and probably favour that atom over a guest. A guest starts from that atom's band. The potential also relaxed three bowed paths for it, and r²SCAN ran the lowest that went another way, if that was about as low. Other neighbours' hops, and the vacancy's way back round the guest, weren't tried.", "definitions": "The substitution energy is that of exchanging a host atom for the guest, with both elements as reservoirs. It and the binding count from any lower state to which the host relaxed once its atom was put back (host_settled_by_eV). A vacancy's formation energy is against its own element too. The binding is positive where the guest makes the vacancy cheaper to form. The barrier is the path's top over its start. The activation over the host's own atom is the guest's barrier, less that atom's on the same hop and less the binding. An element's reference is its crystal, relaxed in each functional: face-centred cubic Ag; body-centred cubic W. A rate is (kT/h) exp(−barrier/kT), with that prefactor assumed, for a guest that is already at the start. It ignores the hop back, and so is no rate of diffusion. Neighbours lie within 0.45 Å of the sum of the two covalent radii. Charges and volumes are Bader's, and are null where the program warned of unstable basins at or beside the guest, and for Be, whose charges proved erratic. Moments are Hirshfeld's, and in a host that is otherwise no magnet a small one on the cell alone may be an artefact. atoms_near lists those within 3.6 Å of the guest, by their x, y and z from it in Å. band is at the one k-point, and gives each image's distance of the guest from its start in Å, and its energy in eV. Of the other bands, an unfinished one was usually stopped as too high, so its top is no saddle, and one to no well ends under 0.05 eV below its top. band's_warnings are the program's own codes. estimated_change_at_a_relaxed_volume_eV comes from the pressures and the bulk modulus, and isn't included in any value.", "lab_check": "This sort of host hasn't been checked. In metallic glasses, changes between guests in the main method's mean activation over the host's own atom missed those in measured activation energies of diffusion by 105% of their size.", "known_errors": "Sites differ, and one guest's barriers in one host scatter by a median 60% of their mean. A missed path leaves a barrier too high. Twice as many bowed paths from another seed moved 48 barriers by a mean of 0.000 eV (0.0% of their mean size). Going from the one k-point to the mesh moved 1309 barriers of voids and vacancies by a mean of 0.05 eV (5% of their mean size), and a 3×3×3 mesh then moved 16 voids' barriers by a mean of 0.02 eV (1% of their mean size). VASP's r²SCAN, on the same structures, differed from 23 barriers by a mean of 0.005 eV (0.5% of their mean size). The test of a top's order left 13 voids' barriers unchanged, 12 of them in metallic glasses. Three more, in trial cells of nitrides, gave no comparison, as the repeat found a lower start. No larger cell was tried.", "the_host": {"cells": "3 periodic cells with no surface, chosen from four or five for a low energy and no strong Bragg peak, though so small a cell can be partly ordered or demixed. Learned potentials quenched them from the melt (NEP89, under 1 GPa, at about 2 and 10 K/ps). The learned PET-MAD-S 1.6 annealed each briefly and kept whichever of 580 or more local disturbances, swaps of unlike atoms among them, lowered it, and r²SCAN relaxed it to about zero stress. Such a glass can still settle further, and a deposited film can be more porous, less pure or crystalline.", "atoms_in_a_cell": {"Si": 72, "W": 36}, "in_r²SCAN_without_spin": {"density_g_cm3": 9.02, "one_cell's_rough_bulk_modulus_GPa": 180, "states_at_the_Fermi_level_per_eV_and_atom": 0.32, "mean_Bader_charges_e": {"Si": -0.1, "W": 0.2}}}, "over_the_hops": {"on_W_sites": {"substitution_energy_eV": {"count": 4, "mean": {"r²SCAN": 1.98, "PBEsol": 1.78, "RPBE": 1.82}, "r²SCAN's_range": [2.66], "r²SCAN's_standard_error": 0.33, "methods'_agreement_beyond_0.05_eV": {"on_each_member's_sign": {"agree": 4, "disagree": 0}, "on_each_pair's_order": {"agree": 6, "disagree": 0}}}, "binding_to_the_vacancy_eV": {"count": 3, "mean": {"r²SCAN": 0.64, "PBEsol": 0.47, "RPBE": 0.5}, "r²SCAN's_range": [0.58, 0.69], "r²SCAN's_standard_error": 0.03, "methods'_agreement_beyond_0.05_eV": {"on_each_member's_sign": {"agree": 3, "disagree": 0}, "on_each_pair's_order": {"agree": 0, "disagree": 1, "too_close_to_tell": 2}}}, "barrier_eV": {"count": 4, "mean": {"r²SCAN": 0.74, "PBEsol": 0.71, "RPBE": 0.66}, "r²SCAN's_range": [0.58, 0.91], "r²SCAN's_standard_error": 0.07, "methods'_agreement_beyond_0.05_eV": {"on_each_member's_sign": {"agree": 4, "disagree": 0}, "on_each_pair's_order": {"agree": 3, "disagree": 2, "too_close_to_tell": 1}}}, "activation_over_the_host's_own_atom_eV": {"count": 3, "mean": {"r²SCAN": -1.98, "PBEsol": -1.9, "RPBE": -1.88}, "r²SCAN's_range": [-2.34, -1.42], "r²SCAN's_standard_error": 0.28, "methods'_agreement_beyond_0.05_eV": {"on_each_member's_sign": {"agree": 3, "disagree": 0}, "on_each_pair's_order": {"agree": 3, "disagree": 0}}}}}, "hops": [{"hop": 1, "cell": 1, "between_sites_of": "W", "no_binding": "Beside the vacancy the guest led to an arrangement that is lower for the host's own atom too, and that gain would count as binding.", "barrier_eV": {"PBEsol": 0.62, "RPBE": 0.67}, "end_over_start_eV": {"r²SCAN": -0.22, "PBEsol": -0.25, "RPBE": -0.22}, "substitution_energy_eV": {"r²SCAN": 2.66, "PBEsol": 2.42, "RPBE": 2.47}, "barrier_of_the_host's_own_atom_eV": {"r²SCAN": 3.1, "PBEsol": 2.87, "RPBE": 2.85}, "vacancy's_formation_energy_with_no_guest_eV": {"PBEsol": 0.67, "RPBE": 0.39}, "log10_of_the_hop's_rate_per_s": {"100 °C": {"r²SCAN": 3.6, "PBEsol": 4.5, "RPBE": 3.8, "spread": 0.9}, "400 °C": {"r²SCAN": 8.0, "PBEsol": 8.5, "RPBE": 8.1, "spread": 0.5}}, "in_r²SCAN": {"with_no_vacancy": {"distance_from_the_site_Å": 0.4, "neighbours": {"Si": {"count": 8, "shortest_Å": 2.47, "mean_Å": 2.63}, "W": {"count": 2, "shortest_Å": 3.02, "mean_Å": 3.15}}, "charge_e": -0.4, "volume_Å³": 16.9, "moment_μB": 0.0}, "at_the_start": {"neighbours": {"Si": {"count": 8, "shortest_Å": 2.62, "mean_Å": 2.65}, "W": {"count": 1, "shortest_Å": 3.44, "mean_Å": 3.44}}, "charge_e": -0.34, "volume_Å³": 18.2, "moment_μB": 0.0, "atoms_near": "Si -1.29 1.65 1.57; Si 1.13 -2.12 1.04; Si 2.17 0.96 1.11; Si -2.38 0.59 -1.01; Si -1.46 -1.21 1.86; Si 0.81 2.11 -1.43; Si -0.33 0.37 -2.64; Si -0.57 -2.46 -0.95; Si 2.70 0.67 -1.72; W -2.98 -1.71 -0.03"}, "at_the_top": {"neighbours": {"Si": {"count": 8, "shortest_Å": 2.45, "mean_Å": 2.66}, "W": {"count": 1, "shortest_Å": 3.44, "mean_Å": 3.44}}, "charge_e": -0.28, "volume_Å³": 17.7, "moment_μB": 0.0, "atoms_near": "Si -0.82 -2.18 -0.74; Si -1.86 -0.22 1.74; Si -0.95 2.33 0.54; Si 2.01 1.17 1.18; Si 0.67 -0.64 2.45; Si -0.57 0.60 -2.55; Si 0.57 2.38 -1.32; Si -2.66 0.89 -0.98; Si 2.51 0.91 -1.59; W -3.15 -1.37 0.06; Si 0.71 -1.25 -3.23"}, "moving_most_across_the_top": "Si, 2.6 Å from the guest", "at_the_end": {"neighbours": {"Si": {"count": 6, "shortest_Å": 2.45, "mean_Å": 2.72}, "W": {"count": 2, "shortest_Å": 2.94, "mean_Å": 3.16}}, "charge_e": -0.22, "volume_Å³": 18.6, "moment_μB": 0.0}, "jump_Å": 2.75, "neighbours_left_behind": 8, "other_atoms_that_moved_over_1_Å": ["Si 2.0", "Si 1.4", "Si 1.2", "Si 1.1"], "band": [[0.0, 0.0], [0.0, 0.17], [0.2, 0.33], [0.2, 0.57], [0.2, 0.31], [0.3, 0.67], [0.9, 0.41], [2.0, 0.05], [2.1, -0.01], [2.4, 0.13], [2.8, -0.19]], "moved_with_spin": false, "rise_in_the_cell's_pressure_from_start_to_top_GPa": -0.26, "estimated_change_at_a_relaxed_volume_eV": {"barrier": 0.01}}}, {"hop": 2, "cell": 1, "between_sites_of": "W", "barrier_eV": {"r²SCAN": 0.8, "PBEsol": 0.65, "RPBE": 0.58}, "end_over_start_eV": {"r²SCAN": -0.3, "PBEsol": -0.32, "RPBE": -0.31}, "substitution_energy_eV": {"r²SCAN": 1.73, "PBEsol": 1.39, "RPBE": 1.49}, "binding_to_the_vacancy_eV": {"r²SCAN": 0.64, "PBEsol": 0.16, "RPBE": 0.28}, "activation_over_the_host's_own_atom_eV": {"r²SCAN": -2.17, "PBEsol": -1.94, "RPBE": -1.94}, "barrier_of_the_host's_own_atom_eV": {"r²SCAN": 2.32, "PBEsol": 2.43, "RPBE": 2.23}, "vacancy's_formation_energy_with_no_guest_eV": {"r²SCAN": 2.34, "PBEsol": 2.19, "RPBE": 1.98}, "log10_of_the_hop's_rate_per_s": {"100 °C": {"r²SCAN": 2.1, "PBEsol": 4.2, "RPBE": 5.1, "spread": 3.0}, "400 °C": {"r²SCAN": 7.2, "PBEsol": 8.3, "RPBE": 8.8, "spread": 1.6}}, "in_r²SCAN": {"with_no_vacancy": {"distance_from_the_site_Å": 0.3, "neighbours": {"Si": {"count": 8, "shortest_Å": 2.52, "mean_Å": 2.75}, "W": {"count": 5, "shortest_Å": 2.78, "mean_Å": 2.98}}, "charge_e": -0.28, "volume_Å³": 15.5, "moment_μB": 0.0}, "at_the_start": {"neighbours": {"Si": {"count": 6, "shortest_Å": 2.48, "mean_Å": 2.68}, "W": {"count": 4, "shortest_Å": 2.86, "mean_Å": 2.99}}, "charge_e": -0.26, "volume_Å³": 16.9, "moment_μB": 0.0, "atoms_near": "Si -1.31 -1.02 -1.85; Si 0.00 -1.30 2.15; Si -0.55 2.17 -1.36; Si 1.90 -1.41 -1.26; Si -2.57 -1.01 0.63; W 2.38 -1.11 1.13; W 1.14 1.26 2.41; Si -0.93 2.56 1.16; W -2.71 1.23 -0.40; Si 2.05 1.49 -1.68; W -1.85 0.52 2.48; Si 1.59 2.79 0.29"}, "at_the_top": {"neighbours": {"Si": {"count": 4, "shortest_Å": 2.38, "mean_Å": 2.43}, "W": {"count": 3, "shortest_Å": 2.85, "mean_Å": 3.23}}, "charge_e": -0.35, "volume_Å³": 19.0, "moment_μB": 0.0, "atoms_near": "Si 0.42 -0.14 2.34; Si -1.16 0.76 -1.95; Si 2.01 -0.41 -1.40; Si -2.44 0.06 0.49; W 2.64 -0.20 1.04; W -1.67 1.52 2.43; Si -0.37 -2.83 1.79; Si -2.72 -1.61 -1.26; Si -0.35 3.16 -1.41; W -2.58 2.34 -0.51; W 1.38 2.24 2.35"}, "moving_most_across_the_top": "the guest", "at_the_end": {"neighbours": {"Si": {"count": 9, "shortest_Å": 2.61, "mean_Å": 2.75}, "W": {"count": 1, "shortest_Å": 3.11, "mean_Å": 3.11}}, "charge_e": -0.22, "volume_Å³": 17.2, "moment_μB": 0.0}, "jump_Å": 2.47, "neighbours_left_behind": 5, "other_atoms_that_moved_over_1_Å": [], "band": [[0.0, 0.0], [0.0, 0.08], [0.0, 0.19], [0.2, 0.3], [0.6, 0.57], [1.0], [1.5, 0.49], [2.0, -0.01], [2.4, -0.27], [2.4, -0.29], [2.5, -0.35]], "moved_with_spin": false, "rise_in_the_cell's_pressure_from_start_to_top_GPa": 0.08, "estimated_change_at_a_relaxed_volume_eV": {"barrier": 0.0}}}, {"hop": 3, "cell": 2, "between_sites_of": "W", "doubts": ["Some of these results are doubtful; see the notes after them."], "barrier_eV": {"r²SCAN": 0.58, "PBEsol": 0.69, "RPBE": 0.61}, "end_over_start_eV": {"r²SCAN": 0.57, "PBEsol": 0.65, "RPBE": 0.56}, "substitution_energy_eV": {"PBEsol": 1.15, "RPBE": 1.14}, "binding_to_the_vacancy_eV": {"r²SCAN": 0.58, "PBEsol": 0.63, "RPBE": 0.58}, "activation_over_the_host's_own_atom_eV": {"r²SCAN": -1.42, "PBEsol": -1.54, "RPBE": -1.44}, "barrier_of_the_host's_own_atom_eV": {"r²SCAN": 1.42, "PBEsol": 1.6, "RPBE": 1.46}, "vacancy's_formation_energy_with_no_guest_eV": {"PBEsol": 1.51, "RPBE": 1.26}, "log10_of_the_hop's_rate_per_s": {"100 °C": {"r²SCAN": 5.0, "PBEsol": 3.6, "RPBE": 4.7, "spread": 1.4}, "400 °C": {"r²SCAN": 8.8, "PBEsol": 8.0, "RPBE": 8.6, "spread": 0.8}}, "in_r²SCAN": {"with_no_vacancy": {"distance_from_the_site_Å": 0.8, "neighbours": {"Si": {"count": 6, "shortest_Å": 2.59, "mean_Å": 2.66}, "W": {"count": 3, "shortest_Å": 2.75, "mean_Å": 2.98}}, "charge_e": -0.22, "volume_Å³": 17.2, "moment_μB": 0.0}, "at_the_start": {"neighbours": {"Si": {"count": 6, "shortest_Å": 2.54, "mean_Å": 2.73}, "W": {"count": 4, "shortest_Å": 2.99, "mean_Å": 3.18}}, "charge_e": -0.09, "volume_Å³": 18.7, "moment_μB": 0.0}, "at_the_top": {"neighbours": {"Si": {"count": 7, "shortest_Å": 2.5, "mean_Å": 2.73}, "W": {"count": 3, "shortest_Å": 3.06, "mean_Å": 3.08}}, "charge_e": -0.2, "volume_Å³": 19.0, "moment_μB": 0.0, "atoms_near": "Si -1.23 -2.14 0.39; Si 0.22 2.29 -1.07; Si 2.65 -0.21 0.27; Si -1.38 -0.45 2.27; Si 1.67 -1.67 -1.64; Si 1.60 -1.86 1.52; Si -0.65 0.16 -2.84; W 1.78 0.71 -2.39; W -2.25 1.60 -1.38; W -3.05 -0.33 0.30; Si 2.66 2.25 -0.59"}, "moving_most_across_the_top": "Si, 2.9 Å from the guest", "at_the_end": {"neighbours": {"Si": {"count": 7, "shortest_Å": 2.51, "mean_Å": 2.73}, "W": {"count": 3, "shortest_Å": 3.08, "mean_Å": 3.09}}, "charge_e": -0.18, "volume_Å³": 18.9, "moment_μB": 0.0}, "jump_Å": 2.32, "neighbours_left_behind": 6, "other_atoms_that_moved_over_1_Å": [], "band": [[0.0, 0.0], [0.0, 0.08], [0.2, 0.23], [0.8, 0.55], [1.5, 0.58], [1.9, 0.56], [2.1, 0.52], [2.1, 0.47], [2.3, 0.52], [2.3, 0.6], [2.3, 0.59]], "other_bands'_tops_eV": ["0.60 (to no well)"], "moved_with_spin": false, "rise_in_the_cell's_pressure_from_start_to_top_GPa": 0.77, "estimated_change_at_a_relaxed_volume_eV": {"barrier": -0.01}}, "notes_on_the_results": {"doubts": ["The motion across the top is chiefly that of other atoms, so the barrier of the hopping atom's own step may differ.", "The end lies under 0.05 eV below the top, on the band or in the single points, so the guest may fall straight back.", "At the end, a host atom lies over 1 Å from its place in the hop of the host's own atom."]}}, {"hop": 4, "cell": 3, "between_sites_of": "W", "barrier_eV": {"r²SCAN": 0.91, "PBEsol": 0.88, "RPBE": 0.79}, "end_over_start_eV": {"r²SCAN": 0.51, "PBEsol": 0.5, "RPBE": 0.53}, "substitution_energy_eV": {"r²SCAN": 2.34, "PBEsol": 2.16, "RPBE": 2.18}, "binding_to_the_vacancy_eV": {"r²SCAN": 0.69, "PBEsol": 0.63, "RPBE": 0.65}, "activation_over_the_host's_own_atom_eV": {"r²SCAN": -2.34, "PBEsol": -2.22, "RPBE": -2.26}, "barrier_of_the_host's_own_atom_eV": {"r²SCAN": 2.56, "PBEsol": 2.48, "RPBE": 2.4}, "vacancy's_formation_energy_with_no_guest_eV": {"r²SCAN": 1.39, "PBEsol": 1.53, "RPBE": 1.28}, "log10_of_the_hop's_rate_per_s": {"100 °C": {"r²SCAN": 0.7, "PBEsol": 1.0, "RPBE": 2.2, "spread": 1.5}, "400 °C": {"r²SCAN": 6.4, "PBEsol": 6.5, "RPBE": 7.2, "spread": 0.8}}, "in_r²SCAN": {"with_no_vacancy": {"distance_from_the_site_Å": 0.2, "neighbours": {"Si": {"count": 7, "shortest_Å": 2.44, "mean_Å": 2.63}, "W": {"count": 3, "shortest_Å": 3.04, "mean_Å": 3.09}}, "charge_e": -0.32, "volume_Å³": 16.3, "moment_μB": 0.0}, "at_the_start": {"neighbours": {"Si": {"count": 7, "shortest_Å": 2.4, "mean_Å": 2.63}, "W": {"count": 2, "shortest_Å": 3.05, "mean_Å": 3.1}}, "charge_e": -0.34, "volume_Å³": 17.0, "moment_μB": 0.0, "atoms_near": "Si 1.93 -1.10 0.92; Si -2.17 0.64 -0.90; Si 0.68 0.77 2.27; Si -0.35 -2.54 -0.64; Si 1.01 -0.43 -2.41; Si 1.55 1.76 -1.61; Si -2.55 0.17 1.39; Si -0.83 -2.36 1.71; W -1.42 -1.14 -2.45; W 2.85 1.22 0.54; Si -1.12 2.81 -0.90"}, "at_the_top": {"neighbours": {"Si": {"count": 9, "shortest_Å": 2.46, "mean_Å": 2.75}, "W": {"count": 2, "shortest_Å": 2.84, "mean_Å": 3.13}}, "charge_e": -0.06, "volume_Å³": 16.3, "moment_μB": 0.0, "atoms_near": "Si 1.63 -1.49 1.08; Si -0.36 0.85 -2.32; Si 2.24 0.78 1.10; Si -1.14 -1.48 -1.90; Si -1.86 -1.98 0.28; W 1.94 1.62 -1.29; Si -0.37 2.75 -0.71; Si -2.55 0.12 1.45; Si -0.59 0.96 2.76; Si -0.52 -1.57 2.49; Si -2.73 1.98 -0.18; W 0.71 2.93 1.64; Si 2.26 -0.47 -2.68"}, "moving_most_across_the_top": "the guest", "at_the_end": {"neighbours": {"Si": {"count": 7, "shortest_Å": 2.46, "mean_Å": 2.63}, "W": {"count": 2, "shortest_Å": 2.87, "mean_Å": 2.88}}, "charge_e": -0.17, "volume_Å³": 15.7, "moment_μB": 0.0}, "jump_Å": 3.31, "neighbours_left_behind": 8, "other_atoms_that_moved_over_1_Å": ["Si 1.2"], "band": [[0.0, 0.0], [0.5, 0.07], [1.0, 0.09], [1.2, 0.18], [1.2, 0.25], [1.5, 0.31], [2.0, 0.53], [2.6], [3.1, 0.64], [3.3, 0.57], [3.3, 0.51]], "moved_with_spin": false, "rise_in_the_cell's_pressure_from_start_to_top_GPa": 0.22, "estimated_change_at_a_relaxed_volume_eV": {"barrier": 0.0}}}], "run_times": ["r²SCAN relaxations and elastic bands in our DFT code, for a hop into a vacancy, 7 runs (107 atoms): 30 to 55 s each on one H200.", "searches for lower electronic states, and single points in r²SCAN, PBEsol and RPBE, in our DFT code, 6 runs (107 to 108 atoms): 21 to 77 s each on one H200.", "a search for paths on the learned potential PET-MAD-S 1.6, 4 runs (107 atoms): 850 to 1,263 s each on 4 vCPUs (AMD EPYC).", "searches for lower electronic states, and single points in r²SCAN, PBEsol and RPBE, in our DFT code, 6 runs (107 to 108 atoms): 372 to 1,714 s each on 16 vCPUs (AMD EPYC, Intel Xeon).", "r²SCAN relaxations in our DFT code, of a guest on the host's site, 4 runs (108 atoms): 139 to 204 s each on 8 vCPUs (AMD EPYC, Intel Xeon).", "searches for lower electronic states, and single points in r²SCAN, PBEsol and RPBE, in our DFT code, 3 runs (107 to 108 atoms): 27 to 69 s each on one H100.", "r²SCAN relaxations and elastic bands in our DFT code, for a hop into a vacancy (107 atoms): 51 s on one H100.", "r²SCAN relaxation of an element's crystal in our DFT code, 2 runs (1 atoms): 8 to 9 s each on 8 vCPUs (AMD EPYC).", "PBEsol relaxation of an element's crystal in our DFT code, 2 runs (1 atoms): 6 to 7 s each on 8 vCPUs (AMD EPYC).", "RPBE relaxation of an element's crystal in our DFT code, 2 runs (1 atoms): 7 to 8 s each on 8 vCPUs (AMD EPYC)."]}